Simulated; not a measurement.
{"formula": "ZrPdZn", "space_group": "P6_3/mmc", "property": "optical response and colour of a metal", "method": {"name": "r²SCAN", "program": "dft", "known_error": "In our tests on 21 metals, its reflectance near 633 nm missed the measured one by 4 percentage points in the median, but by 19 to 28 in copper, TiN and AuAl₂, and in an earlier test by 38 in VN."}, "notes": ["The spectrum is that of independent particles, without local fields or spin–orbit coupling. The free electrons' damping isn't calculated, but taken as 0.1 eV. The transitions between bands are smeared by 0.1 eV, and their lifetimes, which would smooth peaks and dips, are left out.", "A reflectance is a flat surface's at normal incidence, and the colour is that of its mirror reflection in daylight. They and ε are means over polarisations. The film is free-standing and has that mean ε, and the sunlight is AM1.5G. The sphere is far smaller than the wavelength, and a value for a range is a mean over photon energy.", "The lowest plasmon is taken as the first energy at which ε₁ rises through zero with an ε₂ under 2, or under 5 if that zero is sharp. The strongest peak of energy loss can lie far higher. Over 8 eV ε₁ often grazes zero, so the plasmon can be many eV wide, and another zero could have counted. Its energy hasn't been tested against measurement."], "structure": {"cell": {"a": 4.527, "c": 5.621}, "sites": [["Zr", "2a", 0, 0, 0], ["Pd", "2c", "1/3", "2/3", 0.25], ["Zn", "2d", "1/3", "2/3", 0.75]], "relaxed_in": "r²SCAN", "starting_structure": "a calculated one from the Alexandria database"}, "values": {"unscreened_plasma_energy_of_free_electrons_eV": 4.97, "least_unscreened_plasma_energy_over_polarisations_eV": 4.45, "polarisation_of_plasmon_and_onset": "along c", "lowest_plasmon_eV": 13.27, "interband_onset_eV": null, "reflectance_percent": {"450 nm": 59, "550 nm": 59, "633 nm": 56, "650 nm": 56}, "permittivity_at_633_nm": {"ε1": -1.6, "ε2": 24}, "interband_ε2": {"0.5 eV": 38, "0.75 eV": 32, "1 eV": 31, "1.25 eV": 32, "1.5 eV": 35, "2 eV": 24, "3 eV": 12, "5 eV": 8.4}, "plasmonic_quality_−ε1/ε2_at_633_nm": 0.06, "colour_CIELAB": {"L*": 81, "a*": -1, "b*": 0, "C*": 1}, "sunlight_absorbed_by_an_opaque_piece_percent": 39, "daylight_through_a_10_nm_film_percent": 18, "width_of_hyperbolic_range_eV": 0.0, "absorption_of_a_small_sphere_in_water_um2_per_um3": {"400 to 700 nm": 14, "700 to 1350 nm": 5.2}, "mean_interband_ε2_from_800_to_2500_nm": 33}, "ground_state": {"method": "r²SCAN", "program": "dft", "energy_above_hull_meV_per_atom": 0, "magnetic_order": "none"}, "notes_on_the_results": {"notes": ["The free electrons' plasma energy is 4.97 eV (4.4 across c and 5.9 along c). The plasmon is given for light polarised along c, where the crystal conducts best. That polarisation's ε₁ first rises through zero at 0.84 eV, but with an ε₂ of 39 that is too damped to count as a plasmon. The lowest zero that is sharp, or has little loss, is the plasmon at 13.27 eV.", "Up to 8 eV, the mean ε₂ of the transitions between bands has a local peak of 9.4 at 4.8 eV. For light polarised along c, the ε₂ of the transitions between bands is already over 1 at 0.3 eV, the lowest energy that is looked at, so no onset is given. A clear window, in which it stays under 1 just above the plasmon, is looked for only where the plasmon lies under 5 eV.", "At 633 nm, by axis, ε is 3.0 + 19i across c and −11 + 34i along c. Depending on the polarisation, it reflects 51% across c and 68% along c, a contrast of 17 points.", "The absorption of a small sphere of it in water has no strong, clear peak between 0.5 and 5 eV, but rises to 62 μm² per μm³ by 5 eV. The sphere's plasmon needs ε₁ near −3.5 and a small ε₂.", "From 3.94 eV to 4.76 eV, ε₁ is negative for one polarisation and positive for another, and that is the widest of several such stretches. But to count as hyperbolic it has to be larger in size than ε₂ in both, and no such range is 0.05 eV wide. Within that stretch it comes nearest at 4.60 eV, where ε is 1.9 + 9.5i across c and −2.7 + 6.4i along c."]}, "run_times": {"this_property": ["r²SCAN single point with independent-particle optics (6 atoms, 800 k-points, 94 bands, k·p interpolation between the k-points): 54 s on 4 vCPUs (AMD EPYC)."]}}